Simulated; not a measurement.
{"formula": "Sr2Bi2Se5", "space_group": "P-3m1", "property": "electronic permittivity and Born charges", "method": {"name": "HSE06 perturbation theory, with the ions held, on the structure from r²SCAN+rVV10", "program": "dft", "known_error": "In our tests of HSE06 on 19 crystals without moments, the electronic permittivity was typically 2% from the measured one, and at worst 35% too low."}, "notes": ["The indices and the reflectance, at normal incidence, hold well below the gap and above the vibrations, and the polarisability is by Clausius and Mossotti's relation. A single permittivity is a mean over directions, and the single index and the reflectance follow from the mean electronic permittivity. The principal indices are listed lowest first, and the birefringence is their spread.", "Tensors have x along a and y in the plane of a and b, and a Born tensor is that of the atom at its site's listed position, with a row for each direction of the field. An element's sites are numbered in the structure's order.", "The structure's stability wasn't tested in HSE06.", "The remaining notes are on the crystal's structure and ground state.", "The ground state's two gaps alone don't show whether spin–orbit coupling has inverted the bands.", "Without spin–orbit coupling, the gap in r²SCAN+rVV10 of a compound of Pb, Bi or Po can be far wider than the real one, as it is in PbTe and Bi₂Te₃.", "With spin–orbit coupling a gap in r²SCAN+rVV10 is usually too narrow, unless the bands are inverted, so it needn't be nearer the real one than the gap without."], "caution": "Some of these results are doubtful; see the notes after them.", "structure": {"cell": {"a": 4.27, "c": 16.909}, "sites": [["Sr", "2d", "1/3", "2/3", 0.1094], ["Bi", "2c", 0, 0, 0.3316], ["Se", "1a", 0, 0, 0], ["Se", "2d", "1/3", "2/3", 0.4189], ["Se", "2d", "1/3", "2/3", 0.7819]], "relaxed_in": "r²SCAN+rVV10", "starting_structure": "a calculated one, made by putting other elements into a structure from the Materials Project or the Crystallography Open Database and relaxing it with the learned potential PET-OMat"}, "values": {"electronic_permittivity": 8.84, "refractive_index": 2.97, "principal_refractive_indices": [2.593, 3.145, 3.145], "birefringence": 0.552, "reflectance_below_the_gap": 0.247, "electronic_polarisability_Å3_per_formula_unit": 46.1, "electronic_permittivity_tensor": [[9.89, 0, 0], [0, 9.89, 0], [0, 0, 6.73]], "born_charges_e": [{"site": "Sr", "mean": 2.57, "tensor": [[2.24, 0, 0], [0, 2.24, 0], [0, 0, 3.23]]}, {"site": "Bi", "mean": 4.64, "tensor": [[6.04, 0, 0], [0, 6.04, 0], [0, 0, 1.84]]}, {"site": "Se1", "mean": -2.71, "tensor": [[-2.4, 0, 0], [0, -2.4, 0], [0, 0, -3.33]]}, {"site": "Se2", "mean": -2.52, "tensor": [[-3.5, 0, 0], [0, -3.5, 0], [0, 0, -0.56]]}, {"site": "Se3", "mean": -3.34, "tensor": [[-3.58, 0, 0], [0, -3.58, 0], [0, 0, -2.85]]}]}, "ground_state": {"method": "r²SCAN+rVV10", "program": "dft", "energy_above_hull_meV_per_atom": 36, "magnetic_order": "none"}, "notes_on_the_results": {"notes": ["Those differ slightly, which adds to the error of any difference between the runs, and can by itself fail a check.", "The field's k-mesh was a little too coarse. So HSE06's response is corrected by two thirds of the change that r²SCAN shows from that mesh to a converged one, since HSE06's electronic permittivity changed by about that share in our tests. Uncorrected, the mean electronic permittivity is 8.67.", "Where the gap without exact exchange is narrow or closed, as it is here, HSE06's electronic permittivity can be far off. In our test on PbS, as HSE06 relaxed it, it was 24% too low.", "Spin–orbit coupling more than halves the gap in r²SCAN+rVV10, so these values, which leave it out, may be far off."]}, "run_times": {"this_property": ["HSE06 single point (9 atoms, 36 k-points): 17 s on 16 vCPUs (Intel Xeon).", "HSE06 DFPT permittivity and Born charges with their ground state (9 atoms, 36 k-points): 9.1 min on 32 vCPUs (Intel Xeon).", "r²SCAN DFPT permittivity and Born charges with their ground state (9 atoms, 36 k-points): 3.4 min on 4 vCPUs (Intel Xeon).", "r²SCAN DFPT permittivity and Born charges with their ground state (9 atoms, 144 k-points, further k-points of its own for the field's response): 67 s on 4 vCPUs (AMD EPYC 9R45).", "Together these used 5.2 vCPU-hours."]}}